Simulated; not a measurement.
{"formula": "C20H12Cl2N2Pd", "space_group": "P-1", "property": "spin–orbit splittings at the band edges", "method": {"name": "r²SCAN with spin–orbit coupling", "program": "dft", "known_error": "In our tests on 11 semiconductors with no atom heavier than tellurium, r²SCAN's split-off energies were typically 5% under the measured ones (in Carrier and Wei, arXiv:cond-mat/0403409), while its gaps are usually too narrow, and its spin splittings have had only one test against measurement (Sakano et al., arXiv:1205.3005)."}, "notes": ["The bands, and so the gap, were made self-consistent with spin–orbit coupling, with no atom moved.", "The crystal has an inversion, which with time reversal keeps every level twofold, so no band's spins are split.", "Coordinates of k are in the reciprocal axes of the conventional cell.", "The remaining notes are on the crystal's structure and ground state.", "In a crystal of molecules, the gap in r²SCAN+rVV10 was typically 35 to 45% narrower than by G₀W₀ in our tests."], "structure": {"cell": {"a": 7.304, "b": 8.323, "c": 15.015, "alpha": 80.11, "beta": 88.21, "gamma": 69.8}, "sites": [["N", "2i", 0.0296, 0.1361, 0.1905], ["N", "2i", 0.2151, 0.2086, 0.8524], ["H", "2i", 0.0341, 0.5343, 0.6958], ["H", "2i", 0.0399, 0.2719, 0.9596], ["H", "2i", 0.0486, 0.1657, 0.5334], ["H", "2i", 0.1611, 0.4101, 0.5403], ["H", "2i", 0.185, 0.4904, 0.9916], ["H", "2i", 0.2071, 0.9552, 0.43], ["H", "2i", 0.2436, 0.0468, 0.1006], ["H", "2i", 0.257, 0.4776, 0.2206], ["H", "2i", 0.4103, 0.2535, 0.119], ["H", "2i", 0.4359, 0.4452, 0.447], ["H", "2i", 0.4255, 0.6461, 0.2261], ["H", "2i", 0.4565, 0.5321, 0.8986], ["Pd", "2i", 0.0918, 0.0371, 0.8303], ["C", "2i", 0.0316, 0.3744, 0.2591], ["C", "2i", 0.0491, 0.751, 0.7515], ["C", "2i", 0.1559, 0.2989, 0.9199], ["C", "2i", 0.1673, 0.1803, 0.4916], ["C", "2i", 0.1887, 0.1412, 0.1455], ["C", "2i", 0.1957, 0.3797, 0.2119], ["C", "2i", 0.2137, 0.7638, 0.7035], ["C", "2i", 0.2318, 0.3182, 0.496], ["C", "2i", 0.2385, 0.4174, 0.9375], ["C", "2i", 0.2576, 0.0611, 0.4358], ["C", "2i", 0.2779, 0.2597, 0.1552], ["C", "2i", 0.355, 0.7695, 0.6601], ["C", "2i", 0.3624, 0.2303, 0.8], ["C", "2i", 0.3869, 0.3369, 0.4451], ["C", "2i", 0.3909, 0.4398, 0.8852], ["C", "2i", 0.416, 0.0763, 0.3844], ["C", "2i", 0.4249, 0.1303, 0.7311], ["C", "2i", 0.4542, 0.3453, 0.8161], ["C", "2i", 0.4834, 0.2158, 0.3898], ["C", "2i", 0.497, 0.0401, 0.6749], ["Cl", "2i", 0.0765, 0.7741, 0.297], ["Cl", "2i", 0.2494, 0.8524, 0.961]], "relaxed_in": "r²SCAN+rVV10", "starting_structure": "a measured one from the Crystallography Open Database"}, "values": {"r²SCAN_gap_without_the_coupling_eV": 2.15, "r²SCAN_gap_with_the_coupling_eV": 2.13, "valence_top_at": "near k = (0.08, 0.5, 0.08)", "conduction_bottom_at": "zone-boundary point k = (0, 0.5, 0.5)", "valence_spin_splitting_meV": 0, "valence_spin_splitting_coefficient_α_eV_Å": 0, "conduction_spin_splitting_meV": 0, "conduction_spin_splitting_coefficient_α_eV_Å": 0}, "ground_state": {"method": "r²SCAN+rVV10", "program": "dft", "energy_above_hull_meV_per_atom": 333, "magnetic_order": "none"}, "notes_on_the_results": {"notes": ["Without the coupling, neither edge is a threefold level that lies clear of the other bands, so no split-off energy is given."]}, "run_times": {"this_property": ["r²SCAN single point, 2 runs (74 atoms): 16 s (18 k-points) and 35 s (60 k-points) on 16 vCPUs (Intel Xeon).", "r²SCAN single point with band energies, 3 runs (74 atoms, 18 k-points): from 21 s (bands at 15 k-points) to 53 s (bands at 56 k-points) on 16 vCPUs (Intel Xeon), summing to 1.8 min.", "r²SCAN+SOC single point with band energies (74 atoms, 18 k-points, with a search for the band edges over many further k-points): 1.9 min on 16 vCPUs (Intel Xeon).", "Together these used 73 vCPU-minutes."]}}